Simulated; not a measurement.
{"formula": "ThAl", "space_group": "Cmcm", "property": "magnetic moments under pressure", "method": {"name": "r²SCAN, from cells of slightly less and more volume with the shape and atoms relaxed, at 0 K", "program": "dft", "known_error": "In our tests of r²SCAN on three strongly magnetic metals, the net moment's fall with pressure was within 12% of the measured one in two of them, but three times too small in YFe₂, and in 29 crystals whose d ln m/d ln V was 1 or more, another meta-GGA found no magnetic order in half, and typically differed by a factor of two in the rest."}, "notes": ["The values leave out spin–orbit coupling."], "caution": "The crystal's structure or ground state is in some doubt; see the notes after the results.", "values": {"log_moment_slope_with_log_volume": 1.12, "hydrostatic_bulk_modulus_GPa": 73.4}, "structure": {"cell": {"a": 4.455, "b": 11.514, "c": 4.213}, "sites": [["Th", "4c", 0, 0.144, 0.25], ["Al", "4c", 0, 0.4306, 0.25]], "relaxed_in": "r²SCAN", "starting_structure": "a calculated one from the Materials Project"}, "ground_state": {"method": "r²SCAN", "program": "dft", "energy_above_hull_meV_per_atom": 14, "magnetic_order": "antiferromagnetic"}, "notes_on_the_results": {"notes": ["With 2% less and more volume (steps of 0.02 in ln V), and the shape and atoms relaxed, in the same magnetic order, the pressure changes by +1.51 and −1.43 GPa, which is a bulk modulus of 73.4 GPa. Each 1% of volume changes a by 0.37%, b by 0.32% and c by 0.30%.", "The integral of the spin density's size, which is 0.25 μB per atom, changes by −2.75% when squeezed and by +1.72% when stretched, so d ln m/d ln V is 1.12.", "The remaining notes are on the crystal's structure and ground state.", "DFT often gives a metal weak moments that the real one lacks, so this one's may not be real."]}, "run_times": {"this_property": ["r²SCAN relaxation in a fixed cell, 6 runs (8 atoms, 384 k-points, spin-polarised): from 16 s (1 step) to 29 s (3 steps) on 16 vCPUs (AMD EPYC), summing to 2.5 min."]}}